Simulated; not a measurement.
{"formula": "CrMn2Fe6", "space_group": "C2/m", "property": "relaxed structure and formation energy", "method": {"name": "r²SCAN", "program": "dft", "known_error": "On magnetic metals in our tests, it missed measured formation enthalpies by 0.08 eV per atom and volumes by 2% on average. Its competing phases and elements may have used any of our builds. Put on one zero, their energies agreed within 0.13 meV per atom in nine of ten, but about one magnetic run in fifty ended in another state."}, "notes": ["A learned potential took the relaxation's first steps, and DFT finished it. No distortion of lower symmetry was looked for, except any that an order of spins or orbitals brings, so the crystal may be unstable against one.", "The hull is built from a list of measured and predicted phases of these elements, in the same method. Most of those were relaxed by a learned potential and then loosely by DFT, which in a few left the potential's cell as it was.", "In our tests the cohesive energies of 22 transition metals missed by 0.4 eV per atom on average, and a compound carries its elements' errors in proportion.", "The states at the Fermi level are averaged over about 0.1 eV.", "A label such as Fe1 counts that element's sites, in the structure's order.", "Our list of phases has no other structure of this formula, so none was compared.", "r²SCAN puts the magnetic metals Cr, Fe and Co too low in energy beside many of their compounds, so one that has been made can seem unstable, most of all where that element is among its competing phases. In our tests, the formation energies of CoSb, Co₂P, Zr₂Co, HfCo₂, FeGe, FeSi and Cr₃Si lay about 0.1 to 0.2 eV per atom above measured ones, but those of Pt's alloys with Cr or Fe (CrPt₃, FePt, FePt₃ and Fe₃Pt) lay about as far below.", "r²SCAN can give a metal moments that are too large, or that the real one lacks, and can choose the wrong order."], "values": {"formation_energy_eV_per_atom": 0.076, "energy_above_hull_meV_per_atom": 76, "cohesive_energy_eV_per_atom": 4.14, "band_gap_eV": 0.0, "states_at_fermi_level_per_eV_per_atom": 0.52, "unenhanced_sommerfeld_coefficient_mJ_per_K2_per_mol_of_atoms": 1.24, "density_g_per_cm3": 7.45, "volume_Å3_per_atom": 12.31, "magnetic_order": "ferrimagnetic", "kind_of_order_is_decided_in_this_method": true, "net_moment_μB_per_formula_unit": 18.7, "dimensions_of_bonding": 3, "is_polar": false, "nearest_neighbours_Å": {"Fe–Fe": 2.42, "Mn–Fe": 2.48, "Cr–Mn": 2.5}, "neighbours": {"Cr": "4 Mn (2 at 2.50 and 2 at 2.94 Å) and 10 Fe (4 at 2.54, 2 at 2.59 and 4 at 2.89 Å)", "Mn": "11 Fe at 2.48 to 2.91 Å, 2 Cr at 2.50 and 2.94 Å and 1 Mn at 2.62 Å", "Fe1": "7 Fe (6 at 2.43 to 2.56 and 1 at 2.91 Å), 4 Mn (1 at 2.56, 2 at 2.81 and 1 at 2.87 Å) and 1 Cr at 2.59 Å", "Fe2": "9 Fe (5 at 2.43 to 2.52 and 4 at 2.91 to 2.94 Å), 3 Mn (1 at 2.48 and 2 at 2.53 Å) and 2 Cr at 2.89 Å", "Fe3": "8 Fe (4 at 2.42 to 2.49 and 4 at 2.92 to 3.01 Å), 2 Cr at 2.54 Å and 4 Mn (2 at 2.56 and 2 at 2.91 Å)"}, "lowest_mixture_of_other_formulas": [{"formula": "Fe", "share_of_atoms": 0.667}, {"formula": "Mn", "share_of_atoms": 0.222}, {"formula": "Cr", "share_of_atoms": 0.111}], "energy_above_that_mixture_meV_per_atom": 76}, "structure": {"cell": {"a": 12.015, "b": 4.157, "c": 4.795, "beta": 112.25}, "sites": [["Cr", "2a", 0, 0, 0], ["Mn", "4i", 0.1154, 0, 0.5569], ["Fe", "4i", 0.2301, 0, 0.1296], ["Fe", "4i", 0.3346, 0, 0.6734], ["Fe", "4i", 0.4474, 0, 0.2289]], "relaxed_in": "r²SCAN", "before_relaxation": {"source": "a calculated one from the Alexandria database", "space_group": "C2/m", "cell": {"a": 11.761, "b": 4.017, "c": 4.711, "beta": 112.21}, "sites": [["Cr", "2a", 0, 0, 0], ["Mn", "4i", 0.1111, 0, 0.5457], ["Fe", "4i", 0.2235, 0, 0.1146], ["Fe", "4i", 0.3329, 0, 0.6681], ["Fe", "4i", 0.4452, 0, 0.2243]]}}, "notes_on_the_results": {"notes": ["The formation energy is relative to antiferromagnetic bcc Cr, antiferromagnetic δ-Mn (lower in r²SCAN than its usual form) and ferromagnetic bcc Fe."]}, "run_times": {"relaxation_and_ground_state": ["The learned potential PET-OMat, first guess at the structure, which DFT may not use (9 atoms): 9 s on 4 vCPUs (AMD EPYC).", "r²SCAN single point (9 atoms, 100 k-points, spin-polarised): 28 s on 4 vCPUs (AMD EPYC).", "r²SCAN relaxation, 4 runs (spin-polarised): from 16 s (9 atoms, 360 k-points, 2 steps) to 47 s (18 atoms, 189 k-points, 7 steps) on 16 vCPUs (AMD EPYC), summing to 2.2 min.", "r²SCAN single point, 65 runs (spin-polarised): from 8 s (9 atoms, 320 k-points, light settings) to 44 s (18 atoms, 192 k-points, light settings) on 16 vCPUs, summing to 17 min.", "r²SCAN single point with band energies, 2 runs (9 atoms, 880 k-points, bands at 262 k-points, spin-polarised): 24 to 27 s each on 16 vCPUs (AMD EPYC).", "Together these used 5.4 vCPU-hours."]}}